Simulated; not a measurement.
{"formula": "Tl2Sr3Cl8", "space_group": "C2/m", "property": "spin–orbit splittings at the band edges", "method": {"name": "r²SCAN with spin–orbit coupling", "program": "dft", "known_error": "In our tests on 11 semiconductors with no atom heavier than tellurium, r²SCAN's split-off energies were typically 5% under the measured ones (in Carrier and Wei, arXiv:cond-mat/0403409), while its gaps are usually too narrow, and its spin splittings have had only one test against measurement (Sakano et al., arXiv:1205.3005)."}, "notes": ["The bands, and so the gap, were made self-consistent with spin–orbit coupling, with no atom moved.", "The crystal has an inversion, which with time reversal keeps every level twofold, so no band's spins are split.", "The ground state's gap with the coupling is from another run, whose band edges were sought in another way.", "Coordinates of k are in the reciprocal axes of the conventional cell.", "The remaining notes are on the crystal's structure and ground state.", "Without spin–orbit coupling, the gap in r²SCAN+rVV10 of a halide of Tl or Pb is typically about 10% too narrow.", "With spin–orbit coupling a gap in r²SCAN+rVV10 is usually too narrow, so it needn't be nearer the real one than the gap without."], "structure": {"cell": {"a": 15.133, "b": 8.696, "c": 7.401, "beta": 110.43}, "sites": [["Tl", "4i", 0.2757, 0, 0.8445], ["Sr", "2a", 0, 0, 0], ["Sr", "4h", 0, 0.2592, 0.5], ["Cl", "4i", 0.1042, 0, 0.413], ["Cl", "4i", 0.3841, 0, 0.5529], ["Cl", "8j", 0.113, 0.2257, 0.9005]], "relaxed_in": "r²SCAN+rVV10", "starting_structure": "a calculated one from the Alexandria database"}, "values": {"r²SCAN_gap_without_the_coupling_eV": 4.85, "r²SCAN_gap_with_the_coupling_eV": 4.5, "valence_top_at": "near k = (0.25, 0, 0.31)", "conduction_bottom_at": "zone-boundary point k = (1, 0, 0)", "valence_spin_splitting_meV": 0, "valence_spin_splitting_coefficient_α_eV_Å": 0, "conduction_spin_splitting_meV": 0, "conduction_spin_splitting_coefficient_α_eV_Å": 0}, "ground_state": {"method": "r²SCAN+rVV10", "program": "dft", "energy_above_hull_meV_per_atom": 99, "magnetic_order": "none"}, "notes_on_the_results": {"notes": ["Without the coupling, neither edge is a threefold level that lies clear of the other bands, so no split-off energy is given."]}, "run_times": {"this_property": ["r²SCAN single point (13 atoms, 24 k-points): 8 s on 4 vCPUs (Intel Xeon).", "r²SCAN single point (13 atoms, 100 k-points): 11 s on 16 vCPUs (Intel Xeon).", "r²SCAN single point with band energies, 2 runs (13 atoms, 24 k-points): 9 s (bands at 44 k-points) and 13 s (bands at 77 k-points) on 16 vCPUs (Intel Xeon).", "r²SCAN single point with band energies (13 atoms, 24 k-points, bands at 26 k-points): 21 s on 4 vCPUs (Intel Xeon).", "r²SCAN+SOC single point with band energies (13 atoms, 24 k-points, with a search for the band edges over many further k-points): 24 s on 16 vCPUs (Intel Xeon).", "Together these used 17 vCPU-minutes."]}}